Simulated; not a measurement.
{"formula": "CaLa2Pd3", "space_group": "P4/mmm", "property": "orbital make-up of the electronic states", "method": {"name": "r²SCAN, with Löwdin's projections of the states", "program": "our DFT code", "known_error": "In our tests on 61 crystals, our DFT code and VASP agreed within 0.05 eV on a centre and 1 point on a share nine times in ten, but another choice of orbitals often changes a share by 10 to 60% of itself, and typically moves a centre by 0.1 eV, or by 0.3 for an early metal's d and 0.7 for a metal's p."}, "notes": ["Our DFT code projects the states on free atoms' orbitals, made orthogonal by Löwdin's method, and our own script averages over energy, so counts and shares are approximate.", "A shell's centre is the mean energy of the middle 80% of its filled states, over all its element's atoms, and its marks are the means around their 10% and 90% points. Its count includes its share of the bonds, so a formally empty shell has one too.", "Energies are from the Fermi level, and states are counted down to −12 eV, or −17 for La 5d. A shell may have gaps between its marks, so its centre is a mean and needn't be a level. Weight in a distant band can pull a mark far out, and the centre too.", "Densities of states are of both spins, and are converged to about 5%, except beside narrow peaks and in dips. Those at the Fermi level are averaged over about 0.1 eV, so beside a steep edge they take in its tail.", "The rest of the states lies in shells that aren't named, such as most elements' outer s, or in no orbital, as between the atoms. Most metals' empty p shells aren't projected on, so their neighbours' counts and shares take in part of that weight.", "The empty d shell of Ca is projected on for the shares, and not for the counts.", "The d shells of Ca and La are wide enough to take in part of the neighbours' states, so their weight in the filled states and at the Fermi level can be too high.", "The f shell of La is empty in the free atom, so its count is mixed in from other states, and its weight in the filled states and at the Fermi level depends much on the projection."], "structure": {"cell": {"a": 3.627, "c": 10.854}, "sites": [["Ca", "1a", 0, 0, 0], ["La", "2g", 0, 0, 0.3279], ["Pd", "1d", 0.5, 0.5, 0.5], ["Pd", "2h", 0.5, 0.5, 0.1685]], "relaxed_in": "r²SCAN", "starting_structure": "a calculated one from the Alexandria database"}, "values": {"filled_shells": {"La 5d": {"electrons_per_atom": 2.1, "centre_eV": -2.46, "lower_mark_eV": -4.0, "upper_mark_eV": -0.3}, "La 4f": {"electrons_per_atom": 0.2, "centre_eV": -2.34, "lower_mark_eV": -3.8, "upper_mark_eV": -0.3}, "Pd 4d": {"electrons_per_atom": 9.3, "centre_eV": -3.2, "lower_mark_eV": -3.8, "upper_mark_eV": -2.4}}, "states_at_the_fermi_level_per_eV_per_atom": 0.55, "mean_states_per_eV_per_atom_in_ranges_from_the_fermi_level": {"−1.5 to 0 eV": 0.43, "−0.3 to 0 eV": 0.49, "0 to 0.3 eV": 0.72, "0 to 1.5 eV": 0.93}, "shares_at_the_fermi_level_percent": {"La 5d": 45, "Pd 4d": 12, "Ca 3d": 11, "La 4f": 5, "the rest": 27}, "states_at_the_fermi_level_per_eV_per_atom_of_its_element": {"Ca 3d": 0.35, "La 5d": 0.75, "La 4f": 0.089, "Pd 4d": 0.13}}, "ground_state": {"method": "r²SCAN", "program": "our DFT code", "energy_above_hull_meV_per_atom": 58, "magnetic_order": "none"}, "notes_on_the_results": {"notes": ["Within 1.5 eV of the Fermi level the density of states, per eV and atom and averaged over about 0.1 eV, is highest (1.29) at the upper end of that range. Within 1.5 eV of the Fermi level it is lowest (0.11) at −0.95 eV."]}, "run_times": {"this_property": ["Our DFT code, r²SCAN single point with density of states, 2 runs (6 atoms, 400 k-points, 1,944-point k-mesh for the density of states): 43 to 47 s each on 4 vCPUs (AMD EPYC).", "Of these, the runs added for the analysis of the shells (methods run: r²SCAN) used 2.9 vCPU-minutes.", "Of these, the runs added for the analysis of the Fermi level (methods run: r²SCAN) used 3.1 vCPU-minutes.", "A calculation may also rest on runs that weren't added for it."]}}